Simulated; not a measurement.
{"formula": "C12H16Br2N4NiO4", "space_group": "P2_1/c", "property": "band gap", "method": {"name": "HSE06, without phonons or spin–orbit coupling", "program": "dft", "known_error": "In our tests on 44 magnetic insulators of 3d metals, HSE06 missed the measured gap, mostly an edge of absorption, by 0.7 eV on average, and was usually too wide."}, "notes": ["The least direct gap is taken within one spin.", "HSE06's band edges were sought on its k-mesh, at points where the ground state's bands lie at or near their edges, and where its own levels pointed to a narrower gap. So a place that symmetry doesn't fix is usually taken from those bands, and is only rough.", "Excitations within a partly filled d shell can absorb light far below this gap.", "Coordinates of k are in the reciprocal axes of the conventional cell.", "The remaining notes are on the crystal's structure and ground state.", "r²SCAN+rVV10 can choose the wrong magnetic order, or give one to a crystal that really has none."], "caution": "The crystal's structure or ground state is in some doubt; see the notes after the results.", "structure": {"cell": {"a": 6.303, "b": 10.148, "c": 13.466, "beta": 111.08}, "sites": [["N", "4e", 0.2117, 0.1448, 0.0772], ["N", "4e", 0.2634, 0.6351, 0.9991], ["H", "4e", 0.0011, -0.0052, 0.8001], ["H", "4e", 0.1066, 0.1305, 0.853], ["H", "4e", 0.1374, 0.0401, 0.6364], ["H", "4e", 0.2058, 0.5526, 0.9546], ["H", "4e", 0.2542, 0.7255, 0.2723], ["H", "4e", 0.4317, 0.6396, 0.0458], ["H", "4e", 0.4468, 0.5613, 0.7649], ["H", "4e", 0.488, 0.5409, 0.3793], ["Ni", "2a", 0, 0, 0], ["C", "4e", 0.1073, 0.2404, 0.5789], ["C", "4e", 0.1395, 0.7428, 0.9894], ["C", "4e", 0.2241, 0.1322, 0.6355], ["C", "4e", 0.4356, 0.1344, 0.1281], ["C", "4e", 0.4357, 0.7382, 0.3137], ["C", "4e", 0.4564, 0.144, 0.6907], ["O", "4e", 0.0938, 0.0369, 0.8673], ["O", "4e", 0.2223, 0.6532, 0.5378], ["Br", "4e", 0.1717, 0.1396, 0.3444]], "relaxed_in": "r²SCAN+rVV10", "starting_structure": "a measured one from the Crystallography Open Database"}, "values": {"band_gap_eV": 3.94, "gap_type": "indirect", "valence_top_at": "near k = (0.17, 0, −0.5)", "conduction_bottom_at": "zone-boundary point k = (0.5, 0.5, 0)", "least_direct_gap_eV": 3.97, "least_direct_gap_at": "zone-boundary point k = (0.5, 0.5, 0)"}, "ground_state": {"method": "r²SCAN+rVV10", "program": "dft", "energy_above_hull_meV_per_atom": 144, "band_gap_eV": 2.33, "magnetic_order": "ferromagnetic", "kind_of_order_is_decided_in_this_method": false}, "notes_on_the_results": {"notes": ["Both edges belong to the majority spin.", "The remaining notes are on the crystal's structure and ground state.", "Its volume ends 6% smaller than in the measured structure from which it began. The calculation leaves out thermal and zero-point expansion.", "The magnetic order is undecided, since the lowest states are too close to rank with confidence."]}, "run_times": {"this_property": ["HSE06 single point with band energies (78 atoms, 12 k-points, bands at 6 k-points, spin-polarised): 56 s on 32 vCPUs (AMD EPYC)."]}}